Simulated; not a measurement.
{"formula": "CsAcPdO3", "space_group": "C2/m", "property": "spin–orbit splittings at the band edges", "method": {"name": "r²SCAN with spin–orbit coupling", "program": "dft", "known_error": "In our tests on 11 semiconductors with no atom heavier than tellurium, r²SCAN's split-off energies were typically 5% under the measured ones (in Carrier and Wei, arXiv:cond-mat/0403409), while its gaps are usually too narrow, and its spin splittings have had only one test against measurement (Sakano et al., arXiv:1205.3005)."}, "notes": ["The bands, and so the gap, were made self-consistent with spin–orbit coupling, with no atom moved.", "The crystal has an inversion, which with time reversal keeps every level twofold, so no band's spins are split.", "Coordinates of k are in the reciprocal axes of the conventional cell."], "caution": "The crystal's structure or ground state is in some doubt; see the notes after the results.", "structure": {"cell": {"a": 13.957, "b": 4.062, "c": 8.294, "beta": 105.17}, "sites": [["Cs", "4i", 0.139, 0, 0.0625], ["Pd", "4i", 0.4906, 0, 0.7073], ["Ac", "4i", 0.1494, 0, 0.5796], ["O", "4i", 0.0086, 0, 0.3204], ["O", "4i", 0.3361, 0, 0.6229], ["O", "4i", 0.3577, 0, 0.2326]], "relaxed_in": "r²SCAN", "starting_structure": "a calculated one from the Alexandria database"}, "values": {"r²SCAN_gap_without_the_coupling_eV": 0.48, "r²SCAN_gap_with_the_coupling_eV": 0.49, "valence_top_at": "near k = (0.01, 0.48, 0)", "conduction_bottom_at": "zone-boundary point k = (1, 0, 0)", "valence_spin_splitting_meV": 0, "valence_spin_splitting_coefficient_α_eV_Å": 0, "conduction_spin_splitting_meV": 0, "conduction_spin_splitting_coefficient_α_eV_Å": 0}, "ground_state": {"method": "r²SCAN", "program": "dft", "energy_above_hull_meV_per_atom": 0, "magnetic_order": "none"}, "notes_on_the_results": {"notes": ["Without the coupling, neither edge is a threefold level that lies clear of the other bands, so no split-off energy is given.", "The remaining notes are on the crystal's structure and ground state.", "In r²SCAN, a gap as narrow as this crystal's is often half the real one, or less."]}, "run_times": {"this_property": ["r²SCAN+SOC single point with band energies (12 atoms, 80 k-points, with a search for the band edges over many further k-points): 3.9 min on 16 vCPUs (AMD EPYC)."]}}